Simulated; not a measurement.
{"formula": "Ni2RhPt9", "space_group": "P4/mmm", "property": "relaxed structure and formation energy", "method": {"name": "r²SCAN", "program": "dft", "known_error": "On magnetic metals in our tests, it missed measured formation enthalpies by 0.08 eV per atom and volumes by 2% on average. Its competing phases and elements may have used any of our builds. Put on one zero, their energies agreed within 0.13 meV per atom in nine of ten, but about one magnetic run in fifty ended in another state."}, "notes": ["A learned potential took the relaxation's first steps, and DFT finished it. No distortion of lower symmetry was looked for, except any that an order of spins or orbitals brings, so the crystal may be unstable against one.", "The values with spin–orbit coupling rest on a further run, with no atom moved and the spins started along c. All the others leave it out.", "The hull is built from a list of measured and predicted phases of these elements, in the same method. Most of those were relaxed by a learned potential and then loosely by DFT, which in a few left the potential's cell as it was.", "In our tests the cohesive energies of 22 transition metals missed by 0.4 eV per atom on average, and a compound carries its elements' errors in proportion.", "The states at the Fermi level are averaged over about 0.1 eV.", "A label such as Pt1 counts that element's sites, in the structure's order.", "The formation energy is relative to ferromagnetic fcc Ni, fcc Rh and fcc Pt.", "Our list of phases has no other structure of this formula, so none was compared.", "The magnetic orders were compared without spin–orbit coupling, which is strong on Rh, and can change which is lowest.", "r²SCAN can give a metal moments that are too large, or that the real one lacks, and can choose the wrong order."], "structure": {"cell": {"a": 3.874, "c": 11.618}, "sites": [["Ni", "2g", 0, 0, 0.335], ["Rh", "1a", 0, 0, 0], ["Pt", "1c", 0.5, 0.5, 0], ["Pt", "2e", 0, 0.5, 0.5], ["Pt", "2h", 0.5, 0.5, 0.3357], ["Pt", "4i", 0, 0.5, 0.1708]], "relaxed_in": "r²SCAN", "before_relaxation": {"source": "a calculated one from the Alexandria database", "space_group": "P4/mmm", "cell": {"a": 3.904, "c": 11.731}, "sites": [["Ni", "2g", 0, 0, 0.3349], ["Rh", "1a", 0, 0, 0], ["Pt", "1c", 0.5, 0.5, 0], ["Pt", "2e", 0, 0.5, 0.5], ["Pt", "2h", 0.5, 0.5, 0.3361], ["Pt", "4i", 0, 0.5, 0.1712]]}}, "values": {"formation_energy_eV_per_atom": -0.065, "energy_above_hull_meV_per_atom": 11, "cohesive_energy_eV_per_atom": 5.55, "band_gap_eV": 0.0, "states_at_fermi_level_per_eV_per_atom": 1.17, "unenhanced_sommerfeld_coefficient_mJ_per_K2_per_mol_of_atoms": 2.76, "density_g_per_cm3": 18.82, "volume_Å3_per_atom": 14.53, "magnetic_order": "ferromagnetic", "kind_of_order_is_decided_in_this_method": true, "net_moment_μB_per_formula_unit": 5.88, "formation_energy_with_spin_orbit_eV_per_atom": -0.06, "band_gap_with_spin_orbit_eV": 0.0, "states_at_fermi_level_with_spin_orbit_per_eV_per_atom": 1.24, "dimensions_of_bonding": 3, "is_polar": false, "nearest_neighbours_Å": {"Ni–Pt": 2.72, "Pt–Pt": 2.72, "Rh–Pt": 2.74}, "neighbours": {"Ni": "12 Pt (8 at 2.72 and 4 at 2.74 Å) [cuboctahedron]", "Rh": "12 Pt (4 at 2.74 and 8 at 2.77 Å) [cuboctahedron]", "Pt1": "4 Rh at 2.74 Å and 8 Pt at 2.77 Å [cuboctahedron]", "Pt2": "8 Pt (4 at 2.72 and 4 at 2.74 Å) and 4 Ni at 2.72 Å [cuboctahedron]", "Pt3": "8 Pt at 2.72 Å and 4 Ni at 2.74 Å [cuboctahedron]", "Pt4": "2 Ni at 2.72 Å, 8 Pt (2 at 2.72, 4 at 2.74 and 2 at 2.77 Å) and 2 Rh at 2.77 Å [cuboctahedron]"}, "shortest_distances_of_other_pairs_Å": {"Ni–Ni": 3.83, "Rh–Rh": 3.87, "Ni–Rh": 3.89}, "lowest_mixture_of_other_formulas": [{"formula": "Ni2Pt7", "space_group": "P-31m", "share_of_atoms": 0.75, "formation_energy_eV_per_atom": -0.093, "structure_is_from": "Alexandria"}, {"formula": "RhPt2", "space_group": "Immm", "share_of_atoms": 0.25, "formation_energy_eV_per_atom": -0.028, "structure_is_from": "Alexandria"}], "energy_above_that_mixture_meV_per_atom": 11}, "run_times": {"relaxation_and_ground_state": ["The learned potential PET-OMat, first guess at the structure, which DFT may not use (12 atoms): 8 s on 4 vCPUs (AMD EPYC).", "r²SCAN single point, 7 runs (12 atoms): from 15 s (256 k-points, light settings) to 32 s (256 k-points, spin-polarised, light settings) on 4 vCPUs (AMD EPYC), summing to 3.0 min.", "r²SCAN single point, 12 runs (spin-polarised): from 14 s (12 atoms, 486 k-points) to 67 s (24 atoms, 128 k-points, light settings) on 16 vCPUs, summing to 6.9 min.", "r²SCAN relaxation, 2 runs (spin-polarised): 11 s (12 atoms, 256 k-points, 4 steps) and 40 s (24 atoms, 128 k-points, 5 steps) on 16 vCPUs (AMD EPYC).", "r²SCAN single point (12 atoms, 256 k-points, spin-polarised, light settings): 2.1 min on 4 vCPUs (AMD EPYC).", "r²SCAN single point, 3 runs (24 atoms, 128 k-points, spin-polarised, light settings): 58 s to 12 min each on 16 vCPUs (AMD EPYC), summing to 15 min.", "r²SCAN single point with band energies (12 atoms, 648 k-points, bands at 126 k-points, spin-polarised): 27 s on 16 vCPUs (AMD EPYC).", "r²SCAN single point with density of states (12 atoms, 128 k-points, 1,024-point k-mesh for the density of states, spin-polarised): 24 s on 16 vCPUs (AMD EPYC).", "r²SCAN+SOC single point with density of states (12 atoms, 128 k-points, 1,024-point k-mesh for the density of states): 53 s on 16 vCPUs (AMD EPYC).", "Together these used 6.9 vCPU-hours."]}}